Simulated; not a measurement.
{"formula": "NaI", "space_group": "Fm-3m", "property": "the elastic constants, and the bulk, shear and Young's moduli", "method": {"name": "small strains, starting from the crystal as relaxed in AM05", "program": "VASP 6.6.1", "run_in": "AM05", "as_run": ["VASP strained the relaxed crystal, in AM05."], "in_general": "The cell is strained slightly along each independent direction, its atoms are relaxed, and the elastic constants are read from the stresses, in the ground state's own method and magnetic order. The moduli are Hill's means for a dense polycrystal at 0 K. They say how a perfect crystal gives at first, and nothing of when it yields or breaks. Our DFT code, VASP or ABINIT gives the forces and stresses, and our own scripts fit the constants to them. Outside our DFT code they also relax the atoms, and they correct VASP's stress for its cutoff."}, "notes": ["VASP strained the relaxed crystal, in AM05."], "values": {"bulk_modulus_in_GPa": 14, "shear_modulus_in_GPa": 8, "Young's_modulus_in_GPa": 20}, "structure": {"cell": {"a": 6.513}, "sites": [["Na", "4a", 0, 0, 0], ["I", "4b", 0.5, 0.5, 0.5]], "relaxed_in": "AM05", "starting_structure": "a measured one from the Crystallography Open Database"}, "notes_on_the_results": {"notes": ["Elastic constants in GPa (atoms relaxed under strains of about 1%): C₁₁ = 28.2, C₁₂ = 7.0, C₄₄ = 6.7.", "A polycrystal, by Hill's mean: bulk modulus 14.1 GPa, shear modulus 8.1 GPa, Young's modulus 20.3 GPa, Poisson's ratio 0.26."]}, "run_times": {"this_calculation": ["The learned potential PET-OMat, finite-difference Hessian to precondition DFT's relaxation, 2 runs (2 atoms): 1 s each on 4 vCPUs (AMD EPYC).", "VASP, AM05 relaxation in a fixed cell for the elastic constants, 2 runs (2 atoms, 7×7×7 k-mesh, 1 step): 14 to 19 s each on 16 vCPUs (AMD EPYC).", "Together these used 8.9 vCPU-minutes."]}}